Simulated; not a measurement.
{"title": "A matched pair for the selective deposition of Mo: MoO₂Br₂, with no inhibitor, on TiN(100) and on Al₂O₃", "precursor": "MoO₂Br₂ [dibromodioxomolybdenum]", "co-reactant": "H₂ [hydrogen]", "series": ["Selective deposition: each precursor, with no inhibitor, on two surfaces. The first is bare TiN(100), and the second is amorphous Al₂O₃ with 7.2 OH per nm²"], "method": "Plane-wave PAW DFT, on periodic slabs. Learned potentials quenched any glass and proposed the poses and paths, and r²SCAN+rVV10 refined the lowest, so it gives the structures, bond lengths and charges. The other functionals' energies are single points on those structures, with hybrids only where the slab has a gap. A lower pose or path may exist, and only a few sorts of first reaction were searched.", "known_errors": "Such calculations failed our test of whether they predict a measured selectivity. A kinetic rule, which we fixed beforehand, turned their energies into a call of growth on one surface, on the other, or with no selectivity. It was right for 22 of 50 published cases (44%), where always saying “no selectivity” is right for 25. Of the 25 selective cases it got 6 and had 3 backwards, and it called 9 of the other 25 selective. Where all the functionals agreed it was right for 19 of 38. On 24 further cases it got 11, as does that same guess. This tests the slabs, the energies and that rule together, and says nothing of any one energy's accuracy. The simpler comparisons of rates that are given here weren't tested themselves, and neither they nor the methods' agreement should be read as a forecast of whether or where a film grows. Each surface is one small, ideal patch, which is taken to stay as it is. A rate is that of the most reactive site that was found, however scarce, so a face with few such sites can seem as reactive as one with many. Steps, grain boundaries, dirt, later reactions, the precursor's decomposition in the gas and the growth of nuclei are left out, so a ratio of first steps' rates isn't a film's selectivity. This method's transition states missed our check against measurements: r²SCAN+rVV10 put 18 of 19, mostly of small molecules on silicon and metals, lower against the gas than experiments do, and was off by 0.38 eV on average (76% of their mean size, or 3.7 decades in a rate at 250 °C), and rev-vdW-DF2 by 0.30 eV (59%). A second check judged r²SCAN+rVV10's mean errors by pass marks that we fixed beforehand. Its measurements are mostly of small molecules, and its desorptions mostly of weakly bound ones, near 200 K. The 55 free-energy barriers to desorption from metals were 22% off, mostly too high, which passes, but is no better than guessing one value for all (rev-vdW-DF2 was 30% off, mostly too low, and misses). Without Au and Ag r²SCAN+rVV10's error is 32%, which would miss. The 31 on bare oxides and graphite were 18% off, which passes (rev-vdW-DF2 was 29% off, and misses). The 20 prefactors of desorption were 1.5 decades off, mostly too high, which only just passes, but is no better than guessing one value for all. The 16 free-energy barriers to a first reaction on metals were 26% off, mostly too low, which misses (rev-vdW-DF2 was 26% off, mostly too low, and misses). The 14 free-energy barriers to a layer's decomposition on metals were 51% off, mostly too high, which misses, and is no better than guessing one value for all (rev-vdW-DF2 was 50% off, and misses). The worst was four times too high, in a perfect layer that left its fragments no free site, and 3 more layers gave no value. The 10 chances that a precursor reacts at a collision were 4.2 decades off, too high in 8, which misses, and is no better than guessing one value for all (rev-vdW-DF2 was 4.0 decades off, too high in 8, and misses). About half of those references are our estimates from the dose that saturates a face, whereas the calculation is for its best site. The 12 chances that H₂ or CH₄ reacts at a collision with a metal were 1.6 decades off, too high in 12, which passes (rev-vdW-DF2 was 1.0 decades off, too high in 10, and passes). The 43 full layers' densities were 27% off, which misses. On metals the outcome was right for 42 of 43 molecules that react on heating, and 18 of 27 that leave whole, which misses. Another 5 of its slowest cases hadn't ended. No rate was checked for a precursor of Mo, Ru or Hf, on a native oxide, or for any precursor on a layer. The Al₂O₃ slab isn't in its lowest form. The values here count from the slab as it was prepared, unless they say otherwise.", "definitions": "Energies are electronic ones, in eV, with no zero-point term. A binding energy, a top and a reaction energy count from the surface and the molecule apart, and are negative where they lie lower. A reaction's top is its highest saddle, or what stands in for one, and its products may lie higher still. Its barrier is that top above the whole molecule's bound state, as it's given. No barrier was searched between that state and the gas or a path's start, so the desorption barrier is taken as the binding's size. A reaction's values are those of the site where its path was followed, and its product may lie lower at another. A table of the fastest reaction's rates takes each method's own fastest at each temperature. A star marks what is bound to the surface, and ·H a molecule or ligand that has taken up a hydrogen.", "rates": {"about": "Rates are by transition-state theory, from each named method's energies on r²SCAN+rVV10's structures, with a value for each temperature. The spread is the range of the methods' logarithms. rev-vdW-DF2 and optB88-vdW are close kin, so their agreement shows little. Gases are ideal, with their translation, rigid rotation, symmetry number and spin. Calculated vibrations are r²SCAN+rVV10's harmonic ones, of the whole molecule and of the surface's light atoms that it engages. A small imaginary one counts as real, and any under 50 cm⁻¹ is raised to that. Estimated vibrations come from a rule of ours, which turns a gas's rigid motions into soft vibrations and is fitted to calculated ones, so their prefactors are only typical ones. On 919 calculated states, most of them outside that fit, it misses the free energy's thermal part by 12% on average (about 13-fold in a rate at 280 °C), and by far more with bulky ligands, so it's shifted to match a like calculated state where there is one. Where H₂ meets a precursor's fragment, the estimate for a top or an added product is instead the median of the like calculated ones, which misses those by 7% on average. Every site is taken to cover 0.2 nm², to match the calculated one, to ignore its neighbours and to trap each molecule that strikes it while it's empty. Desorption follows from that by detailed balance. “At once” marks a constant over kT/h, about 10¹³ s⁻¹, where this theory fails and no spread is given. A reaction's rate is how fast an unreacted site is converted for good, if that were its only reaction. A product can fall back until its by-product leaves, or until a further step uses it up, which is assumed to take a second. Only the time that a site spends unreacted is counted, so a rate can exceed that step's. An H atom that splits off an arriving molecule on a metal is assumed not to return. The rate includes the wait for a molecule, so it can't exceed the collisions, and methods that all reach that limit may still differ on the barrier. Tunnelling, other conformers and a weakly bound molecule's free gliding are left out, so the spread isn't the whole error. These are single steps on an ideal face, and not rates of growth.", "celsius": [250, 400, 550], "pressures_Pa": {"precursor": 10, "co-reactant": 100}}, "surfaces": {"TiN(100)": {"is": "bare TiN(100)", "work_function_eV": {"r²SCAN+rVV10": 2.79}}, "Al₂O₃": {"is": "amorphous Al₂O₃ with 7.2 OH per nm²", "note": "This is one patch of 1.1 nm² of one glass, whose sites differ from each other and from other patches'.", "slab's_band_edges_from_the_vacuum_eV": {"r²SCAN+rVV10": {"highest_filled": -6.72, "lowest_empty": -2.14}, "HSE06-D3(BJ)": {"highest_filled": -7.6, "lowest_empty": -1.92}}}}, "precursor_on_the_clean_surfaces": {"TiN(100)": {"cell": "1.16 nm², 104 atoms before the gas, 3×3 k-points and 540 eV", "whole_molecule": {"held_by": "2 bonds between its O and the face's Ti, 1 bond between its Mo and the face's N and 2 bonds between its Br and the face's Ti", "shortest_distances_Å": {"its O to the face's Ti": 1.9, "its Mo to the face's N": 2.03, "its Br to the face's Ti": 2.62}, "its_most_stretched_bond": "Mo–Br, by 12%", "bader_charge_of_the_bound_molecule_e": -1.55, "binding_energy_eV": {"r²SCAN+rVV10": -4.87, "rev-vdW-DF2": -4.15, "optB88-vdW": -4.35, "spread": "0.72 eV (15%)"}, "vibrations": "calculated", "desorption": {"log10_prefactor_per_second_at_400_C": 18.5, "log10_rate_constant_per_second": {"r²SCAN+rVV10": [-27.2, -17.0, -10.6], "rev-vdW-DF2": [-20.3, -11.6, -6.2], "optB88-vdW": [-22.2, -13.1, -7.4], "spread": [6.9, 5.4, 4.4]}}}, "fastest_reaction_by_r²SCAN+rVV10_at_400_C": {"equation": "MoO₂Br₂ → MoO₂Br* + Br*", "doubts": ["Some of these results are doubtful; see the notes after them."], "sort": "scission of its Mo–Br bond", "lengths_at_its_top_Å": {"Mo–Br, parting": 4.06}, "bader_charge_of_the_gas's_atoms_at_its_end_e": -1.63, "barrier_eV": {"r²SCAN+rVV10": 0.67, "rev-vdW-DF2": 0.67, "optB88-vdW": 0.64, "spread": "0.03 eV (4%)"}, "reaction_energy_eV": {"r²SCAN+rVV10": -4.33, "rev-vdW-DF2": -3.59, "optB88-vdW": -3.83, "spread": "0.74 eV (17%)"}, "vibrations": "calculated", "log10_prefactor_per_second_at_400_C": 12.6, "notes_on_the_results": {"doubts": ["By r²SCAN+rVV10 at 400 °C its product mostly falls back, so its rate rests on the assumed further step, and would be higher if that is quicker."]}}, "log10_rate_of_the_fastest_reaction_per_site_per_second": {"r²SCAN+rVV10": [-4.6, -3.5, -2.7], "rev-vdW-DF2": [-4.9, -3.7, -2.9], "optB88-vdW": [-4.5, -3.4, -2.7], "spread": [0.4, 0.3, 0.2]}}, "Al₂O₃": {"cell": "1.11 nm², 111 atoms before the gas, 1×1 k-points and 540 eV", "doubts": ["Some of these results are doubtful; see the notes after them."], "whole_molecule": {"held_by": "1 bond between its Mo and the face's O and 2 hydrogen bonds between its Br and the face's H", "shortest_distances_Å": {"its Mo to the face's O": 2.11, "its Br to the face's H": 2.46}, "its_most_stretched_bond": "Mo–Br, by 6%", "bader_charge_of_the_bound_molecule_e": -0.18, "binding_energy_eV": {"r²SCAN+rVV10": -1.74, "rev-vdW-DF2": -1.42, "optB88-vdW": -1.64, "HSE06-D3(BJ)": -1.93, "ωB97M-V": -1.8, "spread": "0.51 eV (29%)"}, "vibrations": "calculated", "desorption": {"log10_prefactor_per_second_at_400_C": 18.1, "log10_rate_constant_per_second": {"r²SCAN+rVV10": [3.0, 6.4, 8.5], "rev-vdW-DF2": [6.0, 8.8, 10.4], "optB88-vdW": [3.9, 7.1, 9.1], "HSE06-D3(BJ)": [1.1, 4.9, 7.3], "ωB97M-V": [2.4, 5.9, 8.1], "spread": [4.9, 3.9, 3.1]}}}, "fastest_reaction_by_r²SCAN+rVV10_at_400_C": {"equation": "O–H* + MoO₂Br₂ → O–MoO₂Br* + HBr", "sort": "exchange of its Br with the face's O–H", "lengths_at_its_top_Å": {"O–H, parting": 1.2, "H–Br, forming": 1.72, "Mo–O, forming": 1.9}, "barrier_eV": {"r²SCAN+rVV10": 0.71, "rev-vdW-DF2": 0.66, "optB88-vdW": 0.69, "HSE06-D3(BJ)": 0.77, "ωB97M-V": 0.87, "spread": "0.21 eV (30%)"}, "reaction_energy_with_the_by_product_in_the_gas_eV": {"r²SCAN+rVV10": -0.97, "rev-vdW-DF2": -0.8, "optB88-vdW": -0.93, "HSE06-D3(BJ)": -1.08, "ωB97M-V": -1.01, "spread": "0.28 eV (29%)"}, "desorption_barrier_of_the_by_product_eV": {"r²SCAN+rVV10": 0.5, "rev-vdW-DF2": 0.45, "optB88-vdW": 0.53, "HSE06-D3(BJ)": 0.56, "ωB97M-V": 0.48, "spread": "0.11 eV (22%)"}, "vibrations": "calculated", "log10_prefactor_per_second_at_400_C": 13.4}, "log10_rate_of_the_fastest_reaction_per_site_per_second": {"r²SCAN+rVV10": [4.1, 4.1, 4.0], "rev-vdW-DF2": [4.1, 4.0, 3.5], "optB88-vdW": [4.1, 4.1, 4.0], "HSE06-D3(BJ)": [4.1, 4.1, 4.0], "ωB97M-V": [4.1, 4.1, 4.0], "spread": [0.0, 0.1, 0.5]}, "other_reactions": [{"equation": "O–H* + MoO₂Br₂ → O–MoOBr₂(OH)*", "r²SCAN+rVV10": {"reaction_energy_eV": -1.03}, "notes_on_the_results": {"doubts": ["At 400 °C its product mostly falls back."]}}, {"equation": "MoO₂Br₂ → MoO₂Br* + Br*", "doubts": ["Some of these results are doubtful; see the notes after them."], "r²SCAN+rVV10": {"reaction_energy_eV": -1.58}, "notes_on_the_results": {"doubts": ["At 400 °C its product mostly falls back.", "Its reaction energy is that of a lower form of the product, to which no way was calculated."]}}], "notes_on_the_results": {"doubts": ["One of the face's protons moved to, or well towards, another atom under the bound molecule. The binding includes that, and no barrier to it was searched for.", "D3's coefficients for Mo switch near these structures, by a step of about 0.10 eV for each such atom, so HSE06-D3(BJ)'s values are less sure."]}}}, "co_reactant_on_the_clean_surface": {"TiN(100)": {"cell": "1.16 nm², 104 atoms before the gas, 3×3 k-points and 510 eV", "whole_molecule": {"held_by": "no bond or hydrogen bond, going by distances", "shortest_distances_Å": {"its H to the face's Ti": 2.24}, "bader_charge_of_the_bound_molecule_e": -0.02, "binding_energy_eV": {"r²SCAN+rVV10": -0.18, "rev-vdW-DF2": -0.12, "optB88-vdW": -0.13, "spread": "0.06 eV (33%)"}, "vibrations": "calculated", "desorption": {"log10_rate_constant_per_second": {"r²SCAN+rVV10": ["at once", "at once", "at once"], "rev-vdW-DF2": ["at once", "at once", "at once"], "optB88-vdW": ["at once", "at once", "at once"]}}}, "fastest_reaction_by_r²SCAN+rVV10_at_400_C": {"equation": "H₂ → H* + H*, on the face's metal atoms", "doubts": ["Some of these results are doubtful; see the notes after them."], "sort": "scission of its H–H bond on the face's metal atoms", "lengths_at_its_top_Å": {"H–H, parting": 1.4}, "bader_charge_of_the_gas's_atoms_at_its_end_e": -1.01, "barrier_eV": {"r²SCAN+rVV10": 1.18, "rev-vdW-DF2": 1.27, "optB88-vdW": 1.26, "spread": "0.09 eV (8%)"}, "top_eV": {"r²SCAN+rVV10": 1.01, "rev-vdW-DF2": 1.16, "optB88-vdW": 1.13, "spread": "0.15 eV (15%)"}, "reaction_energy_eV": {"r²SCAN+rVV10": 0.34, "rev-vdW-DF2": 0.64, "optB88-vdW": 0.52, "spread": "0.30 eV (88%)"}, "vibrations": "calculated", "log10_prefactor_per_second_at_400_C": 12.2, "notes_on_the_results": {"doubts": ["By r²SCAN+rVV10 at 400 °C its H could return within a second, so its rate holds only if that H is carried off."]}}, "log10_rate_of_the_fastest_reaction_per_site_per_second": {"r²SCAN+rVV10": [-5.1, -3.0, -1.7], "rev-vdW-DF2": [-6.6, -4.2, -2.6], "optB88-vdW": [-6.3, -4.0, -2.5], "spread": [1.5, 1.2, 0.9]}, "other_reactions": [{"equation": "H₂ → H* + H*, with one H going to the face's N", "r²SCAN+rVV10": {"top_eV": 0.68, "reaction_energy_eV": 0.59}, "notes_on_the_results": {"doubts": ["At 400 °C its product mostly falls back."]}}]}}, "co_reactant_on_what_the_precursor_leaves_at_250_C": {"Al₂O₃": {"the_fragment": "It's the product of O–H* + MoO₂Br₂ → O–MoO₂Br* + HBr. The fragment is taken as given. By r²SCAN+rVV10 at 250 °C and 10 Pa it forms at 10^4.1 s⁻¹ for each site. An atom that is called the face's may be the fragment's.", "cell": "1.11 nm², 114 atoms before the gas, 1×1 k-points and 540 eV", "whole_molecule": {"held_by": "no bond or hydrogen bond, going by distances", "shortest_distances_Å": {"its H to the face's O": 2.48}, "bader_charge_of_the_bound_molecule_e": 0.0, "binding_energy_eV": {"r²SCAN+rVV10": -0.12, "rev-vdW-DF2": -0.1, "optB88-vdW": -0.13, "HSE06-D3(BJ)": -0.13, "ωB97M-V": -0.13, "spread": "0.03 eV (25%)"}, "vibrations": "calculated", "desorption": {"log10_prefactor_per_second_at_400_C": 13.0, "log10_rate_constant_per_second": {"r²SCAN+rVV10": [12.9, 13.0, 13.0], "rev-vdW-DF2": ["at once", 13.1, 13.0], "optB88-vdW": [12.8, 12.8, 12.8], "HSE06-D3(BJ)": [12.8, 12.9, 12.9], "ωB97M-V": [12.8, 12.9, 12.9], "spread": [null, 0.3, 0.2]}}}, "fastest_reaction_by_r²SCAN+rVV10_at_400_C": {"equation": "MoO₂Br* + H₂ → MoHO₂* + HBr", "sort": "transfer of its hydrogen to the fragment's Br", "lengths_at_its_top_Å": {"H–H, parting": 1.05, "H–Br, forming": 1.66, "Mo–H, forming": 1.83}, "barrier_eV": {"r²SCAN+rVV10": 1.68, "rev-vdW-DF2": 1.66, "optB88-vdW": 1.71, "HSE06-D3(BJ)": 1.66, "ωB97M-V": 1.85, "spread": "0.19 eV (11%)"}, "top_eV": {"r²SCAN+rVV10": 1.56, "rev-vdW-DF2": 1.56, "optB88-vdW": 1.58, "HSE06-D3(BJ)": 1.53, "ωB97M-V": 1.72, "spread": "0.19 eV (12%)"}, "reaction_energy_with_the_by_product_in_the_gas_eV": {"r²SCAN+rVV10": 1.48, "rev-vdW-DF2": 1.41, "optB88-vdW": 1.47, "HSE06-D3(BJ)": 1.35, "ωB97M-V": 1.22, "spread": "0.26 eV (18%)"}, "desorption_barrier_of_the_by_product_eV": {"r²SCAN+rVV10": 0.32, "rev-vdW-DF2": 0.3, "optB88-vdW": 0.38, "HSE06-D3(BJ)": 0.4, "ωB97M-V": 0.32, "spread": "0.10 eV (31%)"}, "vibrations": "calculated", "log10_prefactor_per_second_at_400_C": 10.6}, "log10_rate_of_the_fastest_reaction_per_site_per_second": {"r²SCAN+rVV10": [-11.5, -8.2, -6.0], "rev-vdW-DF2": [-11.5, -8.1, -6.0], "optB88-vdW": [-11.7, -8.3, -6.1], "HSE06-D3(BJ)": [-11.2, -7.9, -5.8], "ωB97M-V": [-13.1, -9.4, -7.0], "spread": [1.9, 1.5, 1.2]}, "other_reactions": [{"equation": "MoO₂Br* + H₂ → MoHOBr(OH)*", "r²SCAN+rVV10": {"top_eV": 1.61, "reaction_energy_eV": 0.38}, "notes_on_the_results": {"doubts": ["At 400 °C its product mostly falls back."]}}]}}, "comparison": {"about": "These are calculated steps on ideal slabs, and no forecast of whether or where a film grows, even where the methods agree. A rule that we built on such steps called 22 of 50 published cases of selective deposition rightly (44%), where always saying “no selectivity” gets 25. What follows comes from the same states as the rates above. The precursor's uptake is how often an empty site gains it for at least a second. Where the bound molecule stays that long, every collision is assumed to count, less any that a calculated saddle before that state turns back. Otherwise it's the collisions times the chance of its likeliest reaction that leaves its central atom there. It has a range where a product can fall back or carry that atom off, or where the whole molecule, if it ignored its neighbours, would fill most sites but leaves within a second, as the further step that uses that state up takes a second or no time. Where r²SCAN+rVV10 has a by-product leave within that second, its calculated exit is the further step, and gives no range.", "log10_of_the_precursor's_uptake_on_TiN(100)_over_that_on_Al₂O₃": {"r²SCAN+rVV10": [0.0, 0.0, 0.0], "rev-vdW-DF2": [0.0, 0.1, 0.5], "optB88-vdW": [0.0, 0.0, 0.1], "spread": [0.0, 0.1, 0.5]}, "at_400_C": "By r²SCAN+rVV10, on TiN(100) the precursor binds by 4.9 eV and stays, and is assumed to be taken up at every collision, which is an upper limit, as any barrier on its way in is left out. On Al₂O₃ the precursor is taken up by reacting (O–H* + MoO₂Br₂ → O–MoO₂Br* + HBr), at about 10^4 s⁻¹. Its calculated uptake is within tenfold on the two by all 3 methods. It's over 1 s⁻¹ on both by all 3 methods."}, "run_times": {"about": "Measured hours of all the calculations that this pair draws on, most of which other records share. A card is a GPU.", "programs": ["dft", "dft", "PET-MAD-S 1.6.0", "simple-dftd3 1.7"], "r²SCAN+rVV10": {"core_hours": 261.75}, "rev-vdW-DF2": {"core_hours": 27.57}, "optB88-vdW": {"core_hours": 27.46}, "HSE06-D3(BJ)": {"core_hours": 27.94}, "ωB97M-V": {"core_hours": 79.44, "card_hours": 0.01}, "searches, and other runs": {"core_hours": 252.82, "card_hours": 0.16}}}